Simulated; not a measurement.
{"formula": "Ca5Ge2N6", "space_group": "C2/m", "property": "vacancy", "of": {"defect": "Ge vacancy", "site": ["Ge", "4i", 0.3424, 0, 0.9243], "charge": 0}, "method": {"name": "r²SCAN supercell, relaxed in a fixed cell", "program": "dft", "known_error": "In 25 pure metals the vacancy's energy was 0.3 eV from the measured one on average and up to 1.1 eV off, and five vacancies other than O's in compounds with a gap were 0.2 to 1.1 eV too low; no alloy or metallic compound was checked, and of magnetic compounds only two oxides, whose O vacancies were 0.3 and 0.9 eV too high."}, "notes": ["It is in a supercell of 78 atoms that repeats every 10.3 Å.", "In the compound the chemical potential of Ge is at most its element's, and wherever it is lower, the vacancy costs less by as much.", "Only the neutral defect was calculated, though in a crystal with a gap a charged one may cost less.", "An element's sites are numbered in the order in which the structure lists them.", "The remaining notes are on the crystal's structure and ground state.", "The gap in r²SCAN is typically 20 to 30% too narrow, by our tests."], "caution": "Some of these results are doubtful; see the notes after them.", "structure": {"cell": {"a": 6.337, "b": 10.25, "c": 12.065, "beta": 97.84}, "sites": [["Ca", "4g", 0, 0.1917, 0], ["Ca", "4h", 0, 0.2504, 0.5], ["Ca", "4i", 0.0896, 0, 0.7086], ["Ca", "8j", 0.0562, 0.3251, 0.7608], ["Ge", "4i", 0.3108, 0, 0.4323], ["Ge", "4i", 0.3424, 0, 0.9243], ["N", "4i", 0.3488, 0, 0.0826], ["N", "4i", 0.3923, 0, 0.5936], ["N", "8j", 0.1854, 0.1507, 0.3714], ["N", "8j", 0.2362, 0.1537, 0.86]], "relaxed_in": "r²SCAN", "starting_structure": "a guess, made by putting other elements into another crystal's structure, and relaxing or resizing it with learned potentials"}, "values": {"formation_energy_with_its_atom_put_in_its_element_eV": 3.88, "element_as": "Ge (space group Fd-3m)", "change_of_net_moment_muB": 0.0}, "ground_state": {"method": "r²SCAN", "program": "dft", "energy_above_hull_meV_per_atom": 0, "magnetic_order": "none"}, "notes_on_the_results": {"notes": ["Those differ slightly, which adds to the error of any difference between the runs, and can by itself fail a check.", "Of the sites that DFT relaxed, the cheapest is Ge2. With no atom moved, it would take 9.20 eV in a run without spin, and perhaps far less with spin.", "Relaxing moves the nearest atoms: 4 N by between 0.91 Å inwards and 0.70 Å outwards. That counts only the distance from the site, and the whole move is up to 1.53 Å. The distances that shorten by 0.4 Å or more, to under 3.6 Å, are 1 N–N from 3.11 to 1.27 Å, 3 Ca–N from 3.02 to 2.47 Å, 2 Ca–Ge from 4.17 to 3.54 Å, 1 Ca–N from 3.49 to 3.07 Å, 1 Ca–N from 4.59 to 3.12 Å, 1 Ca–N from 4.00 to 3.28 Å and 4 more, which may include new bonds.", "The crystal's gap in r²SCAN is 2.73 eV, and the vacancy leaves 2.0 electrons in it, about 0.8 eV above the valence band, and 2.0 empty states in it, about 1.7 eV above the valence band. Further filled levels lie up to about 0.3 eV above the valence band.", "A learned potential (PET-OMat) gave DFT its first guesses. It also pushed the atoms around this vacancy to look for other minima, and the lowest that it reached in that way led DFT to the form that counts. Such a search can miss a still lower one. 18 further starting structures for DFT had a new bond or two between the vacancy's anions, or one anion moved into the empty site. Those gave no clearly lower form. Also relaxed: Ge1 from a pushed guess, 0.05 eV higher (its largest move is N's 2.10 Å, its shortest new contact is N–N at 1.33 Å and its highest filled level lies about 1.0 eV above the valence band); Ge2 from the undistorted crystal, 0.17 eV higher (its largest move is N's 1.60 Å, its shortest new contact is N–N at 1.55 Å and its highest filled level lies about 1.0 eV above the valence band); Ge2 from a starting structure with bonded anions, 0.29 eV higher (its largest move is N's 1.38 Å, its shortest new contact is N–N at 1.29 Å and its highest filled level lies about 0.6 eV above the valence band); Ge2 from a starting structure with an anion in the empty site, 0.42 eV higher; Ge2 from a starting structure with bonded anions, 0.79 eV higher; Ge2 from a starting structure with an anion in the empty site, 0.80 eV higher; Ge1 from a starting structure with bonded anions, 0.87 eV higher; Ge2 from a starting structure with bonded anions, 0.93 eV higher; Ge1 from a starting structure with an anion in the empty site, 0.94 eV higher; Ge1 from a starting structure with bonded anions, 0.98 eV higher; Ge1 from a starting structure with an anion in the empty site, 1.09 eV higher; Ge2 from a starting structure with an anion in the empty site, 1.38 eV higher; and 4 more.", "The remaining notes are on the crystal's structure and ground state.", "Learned potentials relaxed some other structures of this formula and put them higher, and DFT didn't calculate them, so one may still be lower."]}, "run_times": {"this_property": ["The learned potential PET-OMat, relaxations of a supercell with a vacancy (77 atoms, 2 defect positions): 1.7 min on 16 vCPUs (Intel Xeon).", "r²SCAN relaxation in a fixed cell, 28 runs (6 k-points): from 25 s (77 atoms, 8 steps) to 3.4 min (77 atoms, 21 steps) on 16 vCPUs, summing to 36 min.", "r²SCAN single point, 54 runs: from 21 s (26 atoms, 54 k-points) to 2.4 min (77 atoms, 6 k-points, spin-polarised) on 16 vCPUs, summing to 50 min.", "r²SCAN single point (26 atoms, 18 k-points): 9 s on 4 vCPUs (Intel Xeon).", "r²SCAN single point (77 atoms, 6 k-points, spin-polarised): 2.7 min on 16 vCPUs (AMD EPYC).", "Together these used 24 vCPU-hours.", "Its runs, timed or not, include those on the perfect crystal, but not any shared ones behind its element's energy."]}}